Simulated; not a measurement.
{"formula": "KF", "space_group": "Fm-3m", "property": "quasiparticle band gap", "method": {"name": "G₀W₀ from r²SCAN, without phonons or spin–orbit coupling", "program": "our DFT code", "known_error": "In our tests on 11 crystals to which it gave over 7 eV, G₀W₀ from r²SCAN missed the measured band gap by 0.45 eV on average and by up to 0.9, and was too wide in all five oxides and too narrow in three of four fluorides."}, "notes": ["Excitons absorb light below this gap: in our calculations on halides by 0.1 eV in a network with a narrow gap, as in PbI₂, and by 0.5 to 2.3 eV where the gap is wide or the complexes are separate, as in NaCl, LiF and Cs₂TiBr₆.", "Our DFT code gives the quasiparticle levels, and our own scripts extrapolate them in plane waves and k-points and interpolate them onto a denser mesh of k-points.", "Coordinates of k are in the reciprocal axes of the conventional cell."], "caution": "Some of these results are doubtful; see the notes after them.", "structure": {"cell": {"a": 5.318}, "sites": [["K", "4a", 0, 0, 0], ["F", "4b", 0.5, 0.5, 0.5]], "relaxed_in": "r²SCAN", "starting_structure": "a measured one from the Crystallography Open Database"}, "values": {"band_gap_eV": 10.66, "gap_type": "direct, or nearly so", "valence_top_at": "Γ", "conduction_bottom_at": "Γ", "least_direct_gap_eV": 10.66, "numerical_error_eV": 0.1, "quasiparticle_weight_at_valence_top": 0.8, "quasiparticle_weight_at_conduction_bottom": 0.9, "gap_between_the_same_states_in_r²SCAN_eV": 6.91, "gap_between_the_same_states_with_bare_exchange_eV": 17.9}, "measured": ["The measured band gap is 10.8 eV, at an unstated temperature, taken here to be of the form with space group Fm-3m (quoted by Aguado et al., arXiv:cond-mat/9809176, 1998).", "A measured gap includes the effects of vibrations and of spin–orbit coupling, which usually narrow it, and an optical one is lower again by the exciton's binding. Where the gap is indirect, a value that isn't said to be direct or indirect may be the lowest direct gap.", "Measured: band gap 11.0 eV (rock-salt, approximate).", "Measured: band gap 10.7 eV (rocksalt).", "Measured: band gap 11.0 eV.", "Measured: band gap 10.8 eV.", "Measured: band gap 10.9 eV."], "ground_state": {"method": "r²SCAN", "program": "our DFT code", "energy_above_hull_meV_per_atom": 0, "band_gap_eV": 6.91, "magnetic_order": "none"}, "notes_on_the_results": {"notes": ["Other k-points, in another valley or along a flat band, lie so near an edge in energy that whether the gap is direct is too close to tell. Taken at face value, the valence band is 0.01 eV lower at a point near k = (0.18, 0.18, 0) than at Γ.", "On 128 k-points, with the screening and the empty bands cut off at 100 eV, G₀W₀'s gap is an unconverged 9.95 eV. Extrapolating the mesh, from 64 and 128 points, changes that by −0.02 eV. Extrapolating the basis, by runs with harder PAW files and cutoffs of up to 600 eV on a coarser mesh, changes it by +0.73 eV. The numerical error is about ±0.10 eV, mostly from the basis.", "Leaving out phonons usually makes so wide a gap wider than the real one, but G₀W₀ itself can fall short here, and the two errors then partly cancel: against measured gaps with the phonons' narrowing removed, G₀W₀ from r²SCAN was 0.3 eV too narrow in MgO and 0.9 in LiF.", "The remaining notes are on the crystal's structure and ground state.", "Only estimates put some other structures of this formula higher, so one may still be lower. They rest partly on a stored DFT result in ABINIT's r²SCAN, shifted by a fit to the scale of our DFT code's r²SCAN, and partly on a structure that a learned potential relaxed, and DFT didn't."]}, "run_times": {"this_property": ["Our DFT code, G₀W₀@r²SCAN quasiparticle energies with their ground state, 6 runs (2 atoms): from 4 s (2×2×2 k-mesh, 93 bands, 100 eV screening cutoff) to 14 s (2×2×2 k-mesh, 1,263 bands, 600 eV screening cutoff) on 4 vCPUs (AMD EPYC), summing to 41 s.", "Our DFT code, r²SCAN single point with band energies (2 atoms, 6×6×6 k-mesh, bands at 9 k-points): 4 s on 4 vCPUs (AMD EPYC).", "Together these used 3.0 vCPU-minutes."]}}